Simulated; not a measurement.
{"formula": "FeS2", "space_group": "Pa-3", "property": "the electronic and static permittivities, Born charges and optical vibrations at Γ", "method": {"name": "a repeat of the dielectric response, starting from the crystal as relaxed in r²SCAN", "program": "VASP 6.6.1; our DFT code", "the_first_calculation_was_run_in": "r²SCAN", "as_run": ["The electronic permittivity wasn't repeated. In r²SCAN the least direct gap is only 0.99 eV, and under 1 eV VASP's response needs more k-points than we give it time for. The ions' part of the permittivity wasn't repeated."], "the_first_calculation_in_general": "Perturbation theory gives the electronic permittivity and, except in most magnets, the Born charges. Where it can't take the ground state's functional, another stands in. Harmonic vibrations give the ions' part. Against measurements, r²SCAN's electronic permittivity was typically 5% off (HSE06's 2%), at worst 31% high or 66% low, and the top frequency 3%. Across 120 crystals, r²SCAN's static permittivity was typically 4% off below 20, and 21% above. Our DFT code gives the electrons' response and force constants. A repeat uses VASP. Our own scripts take slopes where runs give only forces or Berry phases, impose symmetry and sum rules, find the modes, and apply Gonze and Lee's formulas."}, "caution": "Some of these results are doubtful; see the notes after them.", "structure": {"cell": {"a": 5.403}, "sites": [["Fe", "4a", 0, 0, 0], ["S", "8c", 0.385, 0.385, 0.385]], "relaxed_in": "r²SCAN", "starting_structure": "a measured one from the Crystallography Open Database"}, "values": {"lowest_optical_vibration_at_Γ_in_cm⁻¹": 219, "highest_vibration_at_Γ_without_the_longitudinal_shift_in_cm⁻¹": 446}, "notes_on_the_results": {"notes": ["The electronic permittivity wasn't repeated. In r²SCAN the least direct gap is only 0.99 eV, and under 1 eV VASP's response needs more k-points than we give it time for. The ions' part of the permittivity wasn't repeated.", "The Born charges weren't repeated either, so only the lowest and highest transverse frequencies count as repeated.", "VASP calculated the vibrations at Γ from displacements in r²SCAN, for the crystal as our DFT code relaxed it.", "Optical vibrations at Γ in cm⁻¹, each with the element that has the largest share of its kinetic energy: 219 (71% Fe), 221 (×3, 64% Fe), 247 (×2, 69% Fe), 288 (×3, 82% Fe), 343 (71% S), 346 (×2, 100% S), 351 (×3, 60% S), 355 (×3, 100% S), 368 (×2, 69% S), 377 (×3, 86% S), 383 (×3, 100% S), 394 (100% S), 401 (×3, 55% Fe), 446 (×3, 100% S). In a polar crystal these are the transverse frequencies."]}, "run_times": {"this_calculation": ["Our DFT code, r²SCAN DFPT Γ-point phonons with their ground state (12 atoms, 128 k-points): 71 s on 16 vCPUs (Intel Xeon)."]}}